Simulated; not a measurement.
{"step": "Al(N(CH3)2)2* + CuCl* → Al(N(CH3)2)2Cl* + Cu*", "face": "η₂-CuAl(001)", "about": "Part of a network of reactions for the thermal atomic layer deposition of CuAl on itself. The slab was cut from the crystal at rev-vdW-DF2's lattice (a = 12.064, b = 4.085, c = 6.914 Å), and is 11.3 Å thick, with its lowest 70% of atoms held and Al and Cu outermost. That cell is monoclinic, with β = 124.9°. In rev-vdW-DF2 it had the lowest surface energy of 43 endings of 6 low-index faces that aren't polar, each in its smallest cell, at chemical potentials midway between those of the film's equilibria with its two neighbouring solids. In rev-vdW-DF2's tests of this slab with Cl, CO and an adatom, a finer k-mesh than the energies' moved an energy of adsorption by up to 0.02 eV (1.6%), a wider cell (where the site was the same) by 0.01 eV (1.1%), and more held layers by 0.05 eV (3.6%), where the percentages are of those energies' mean size. The film is taken to be this form of the crystal, though it may grow in another, or be amorphous.", "method": "Plane-wave PAW DFT in our DFT code. rev-vdW-DF2 made the structures and vibrations, from starts that learned potentials proposed, and r²SCAN+rVV10, optB88-vdW and RPBE are single points on those structures. optB88-vdW is close kin to rev-vdW-DF2, so their agreement shows little, and RPBE has no dispersion, so it binds large fragments too weakly. A star marks what is adsorbed. Each fragment is alone in its cell on a clean face, where a film that grows is crowded and rough. Energies are electronic, with no zero-point energy unless they say so. The slab is Al60Cu55, with its lowest 80 atoms held, in a cell of 1.23 nm² by 27.5 Å, with a dipole correction. Its k-mesh is 2×2 shifted for structures and 3×3 shifted for energies, which are extrapolated from a Gaussian smearing of 0.2 eV. Each energy had a search for lower electronic states. rev-vdW-DF2's also tested for a magnet, and the other methods have spin only where it found one. Wavenumbers are with the slab held still, so by the reduced mass the stretch of a bond to one of its atoms is too low, by up to about half where that atom is much the lighter. Reactants and products are each at their lowest found, and apart, from runs that aren't among those timed here. For a metal complex that any cycle doses, a whole silane, H2, O2, O3 and N2O, that is only among the forms in which it lands from the gas. Atoms count as bonded within 1.22 times the sum of their covalent radii plus 0.1 Å, and hollows of different stacking aren't told apart.", "search": "The learned potential PET-MAD began 18 scans and 40 guesses with the bonds half made, and refined the lowest, which it also tried at 24 other places. Another learned potential climbed from 32 copies of the lowest tops. DFT tried 3 of the lowest paths, and a lower one may exist. Moves between sites and conformers are taken to be faster than the step. One calculator jumped between all these structures, which is the likely cause of any warning on its trajectory's energy.", "known_errors": ["Against 15 barriers of small molecules on Ru, Rh, Ir and NiAl, derived from measurements (three are those of functionals that match molecular beams, one of them RPBE), the mean absolute error was 0.41 eV (46% of the mean size) in rev-vdW-DF2, 0.50 (55%) in r²SCAN+rVV10, 0.35 (39%) in optB88-vdW and 0.16 (18%) in RPBE. On average rev-vdW-DF2 put the 7 from the gas 0.56 eV (77%) too low, the 5 splittings on the surface 0.29 eV (31%) too low and the 3 recombinations 0.28 eV (22%) too high. In rev-vdW-DF2, 29 differences between them of over 0.2 eV (0.87 on average) were 58% off, and 86% had the right sign. So rev-vdW-DF2 missed our pass mark (0.2 eV and 25%, with differences under 50% off and 85% right in sign). RPBE met it. Trends between faces are barely tested. No measured case had a halogen, a precursor or a large ligand, or was on Mo or a silicide.", "In all 26 whole reactions that were checked against tabulated enthalpies (of metal halides, carbonyls and RuO₄), all four methods put the way from the gaseous precursor to the film too far uphill, by a mean 1.6 to 1.9 eV a molecule (47% to 57% of the mean size). Their spread doesn't show this error, and how it's shared among the steps is unknown.", "A random 162 steps were searched again on PET-MAD alone, about three times as hard and from another seed. In rev-vdW-DF2 its top was over 0.1 eV lower (about 14% of a typical barrier) in 24, and that much higher in 11. Only 10 of the lower ones were converged saddles that lead to the products, and those were at most 0.5 eV lower.", "As a test of the program alone, VASP made r²SCAN+rVV10 single points on the same structures for 1099 steps of smaller fragments without spin. Its barriers differed from our DFT code's by a mean 0.004 eV (0.6% of their mean size), and by at most 0.03."], "outcome": "The top is a saddle that was converged on DFT's forces, with a negative curvature along its mode. DFT relaxations from its two sides gave the structures before and after it. Those could stop at 0.05 eV/Å, so either may be a shelf and no true minimum.", "top_above_the_reactants_eV": {"rev-vdW-DF2": 1.06, "r²SCAN+rVV10": 1.18, "optB88-vdW": 1.06, "RPBE": 1.13, "range": "0.12 eV, 11% of their mean size (0.12 eV without RPBE)"}, "reaction_energy_eV": {"rev-vdW-DF2": 0.05, "r²SCAN+rVV10": 0.28, "optB88-vdW": -0.08, "RPBE": 0.07, "range": "0.36 eV, 300% of their mean size (0.36 eV without RPBE)", "signs": "differ"}, "rates": {"about": "By transition-state theory, at kT/h over the highest in free energy of the top and the two sides, with no tunnelling, diffusion or count of equivalent paths. Where two fragments meet, a constant is per site, and is to be multiplied by both coverages. The adsorbate's atoms vibrate harmonically on a rigid slab, with imaginary modes and those under 50 cm⁻¹ raised to that, which understates the entropy of what is loosely bound.", "°C": [200, 300, 400], "forward": {"rev-vdW-DF2_zero_point_change_to_the_top_eV": -0.02, "rev-vdW-DF2_prefactor_over_the_top_at_300_°C_per_s": "6.1e+12", "log10_rate_constant_per_s": {"rev-vdW-DF2": [1.7, 3.6, 5.0], "r²SCAN+rVV10": [0.5, 2.6, 4.2], "optB88-vdW": [1.7, 3.6, 5.0], "RPBE": [1.0, 3.1, 4.5], "range": [1.2, 1.0, 0.8], "range_without_RPBE": [1.2, 1.0, 0.8]}}, "backward": {"rev-vdW-DF2_zero_point_change_to_the_top_eV": -0.04, "rev-vdW-DF2_prefactor_over_the_top_at_300_°C_per_s": "9.1e+12", "log10_rate_constant_per_s": {"rev-vdW-DF2": [2.6, 4.4, 5.7], "r²SCAN+rVV10": [3.8, 5.5, 6.6], "optB88-vdW": [1.1, 3.3, 4.7], "RPBE": [2.1, 4.0, 5.4], "range": [2.7, 2.2, 1.9], "range_without_RPBE": [2.7, 2.2, 1.9]}}}, "in_rev-vdW-DF2": {"apart": {"Al(N(CH3)2)2*": "Al to 3 Al and 2 Cu; N to 1 Al (×2)", "CuCl*": "Cu to 3 Al and 2 Cu; Cl to 1 Al", "Al(N(CH3)2)2Cl*": "Al to 1 Al; N to 1 Al (×2)", "Cu*": "Cu to 3 Al and 2 Cu"}, "along_the_path": {"before": {"eV_against_the_top_on_the_structures_mesh": -0.43, "parting_Cu20–Cl21_Å": 2.25, "forming_Al1–Cl21_Å": 3.93, "bonded": "Al to 2 Al and 1 Cu; N to 1 Al (×2); Cu to 3 Al and 2 Cu; Cl to 1 Al"}, "top": {"eV_against_the_top_on_the_structures_mesh": 0.0, "parting_Cu20–Cl21_Å": 2.56, "forming_Al1–Cl21_Å": 2.61, "bonded": "Al to 2 Al and 1 Cu; N to 1 Al (×2); Cu to 3 Al and 2 Cu; Cl to 1 Al"}, "after": {"eV_against_the_top_on_the_structures_mesh": -0.94, "parting_Cu20–Cl21_Å": 5.15, "forming_Al1–Cl21_Å": 2.15, "bonded": "Al to 2 Al and 1 Cu; N to 1 Al (×2); Cu to 3 Al and 2 Cu"}}, "at_the_top": {"bonds_to_the_slab_Å": {"Al1–Cu(s)": [2.31], "Al1–Al(s)": [2.68, 2.81], "N6–Al(s)": [2.12], "N15–Al(s)": [2.1], "Cu20–Cu(s)": [2.47, 2.56], "Cu20–Al(s)": [2.5, 2.52, 2.6], "Cl21–Al(s)": [2.67]}, "own_bonds_Å": {"Al1–N6": 2.01, "C2–N6": 1.48, "N6–C7": 1.48, "Al1–N15": 1.96, "C11–N15": 1.48, "N15–C16": 1.48, "Al1–Cl21": 2.61, "Cu20–Cl21": 2.56}, "bader_charge_e": -0.98, "bader_charges_e": {"Al1": 2.01, "C2": 0.3, "N6": -1.46, "C7": 0.28, "C11": 0.29, "N15": -1.5, "C16": 0.29, "Cu20": -0.44, "Cl21": -0.78}, "work_function_eV": {"clean": 4.09, "with_it": 3.39}, "d_band_centre_of_the_bonded_atoms_when_clean_eV": -3.54, "largest_move_of_a_slab_atom_Å": 0.35, "wavenumbers_cm-1": "121i 79 83 91 96 112 123 137 143 156 162 179 186 204 214 231 239 263 285 297 330 357 362 392 412 499 535 873 894 1006 1011 1072 1076 1085 1092 1130 1134 1191 1196 1376 1381 1404 1407 1413 1420 1425 1431 1436 1444 1450 1460 2884 2894 2897 2908 2941 2951 2956 2958 2973 2988 2997 3047", "structure_Å": "Al1 0.00 0.00 1.98; C2 2.79 0.76 3.18; H3 3.54 1.57 3.14; H4 3.28 -0.15 2.83; H5 2.49 0.63 4.24; N6 1.64 1.12 2.32; C7 1.23 2.50 2.69; H8 0.36 2.81 2.10; H9 2.06 3.20 2.49; H10 0.98 2.56 3.76; C11 -0.66 -2.77 2.75; H12 -1.63 -2.56 2.29; H13 -0.42 -3.83 2.55; H14 -0.76 -2.62 3.84; N15 0.40 -1.90 2.19; C16 1.67 -2.34 2.82; H17 2.53 -1.87 2.33; H18 1.79 -3.43 2.69; H19 1.68 -2.12 3.90; Cu20 -4.02 -1.59 1.19; Cl21 -2.52 -0.10 2.64; Al(s) 0.61 -1.80 0.10; Cu(s) -0.36 0.56 -0.23; Al(s) 2.06 0.84 0.26; Cu(s) -4.10 -1.67 -1.27; Al(s) -2.81 0.39 0.03; Cu(s) -5.22 -3.53 0.03; Al(s) -6.28 -1.22 0.18; Al(s) -2.71 -3.39 0.01"}}, "run_times": ["a search for a fragment's poses with the learned potential PET-MAD (134 atoms): 1,312 s on 16 vCPUs (AMD EPYC).", "a search for a step's saddles with the learned potential PET-MAD (136 atoms): 2,089 s on 16 vCPUs (AMD EPYC).", "rev-vdW-DF2 search for a saddle and its ends in our DFT code, with the learned potential PET-MAD choosing the steps (136 atoms): 2,312 s on 16 vCPUs (Intel Xeon).", "rev-vdW-DF2 relaxation of a slab in our DFT code (115 atoms): 109 s on 16 vCPUs (Intel Xeon).", "rev-vdW-DF2 single point on a slab in our DFT code, with a search for lower electronic states, 3 runs (115 to 136 atoms): 61 to 696 s each on 16 vCPUs (AMD EPYC, Intel Xeon).", "r²SCAN+rVV10 single point on a slab in our DFT code, with a search for lower electronic states, 2 runs (115 to 136 atoms): 171 to 279 s each on 16 vCPUs (AMD EPYC).", "optB88-vdW single point on a slab in our DFT code, with a search for lower electronic states, 2 runs (115 to 136 atoms): 69 to 266 s each on 16 vCPUs (AMD EPYC, Intel Xeon).", "RPBE single point on a slab in our DFT code, with a search for lower electronic states, 2 runs (115 to 136 atoms): 43 to 84 s each on 16 vCPUs (AMD EPYC).", "searches for saddles and their ends with a learned potential, and not DFT (136 atoms): 19 s on one shared H100.", "rev-vdW-DF2 force constants of an adsorbate by finite differences in our DFT code, 4 runs (136 atoms): 689 to 2,394 s each on 16 vCPUs (AMD EPYC, Intel Xeon)."]}